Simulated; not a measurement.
{"formula": "Zn2Ga6Sn", "space_group": "P4/mmm", "property": "relaxed structure and formation energy", "method": {"name": "r²SCAN", "program": "dft", "known_error": "On alloys and other crystals with few anions or none in our tests, it missed measured formation enthalpies by 0.05 eV per atom and volumes by 1.5% on average. Its competing phases and elements may have used any of our builds. Put on one zero, their energies agreed within 0.13 meV per atom in nine of ten, but about one magnetic run in fifty ended in another state."}, "notes": ["The values with spin–orbit coupling rest on a further run, with no atom moved. All the others leave it out.", "The hull is built from a list of measured and predicted phases of these elements, in the same method. Most of those were relaxed by a learned potential and then loosely by DFT, which in a few left the potential's cell as it was.", "The states at the Fermi level are averaged over about 0.1 eV.", "A label such as Ga1 counts that element's sites, in the structure's order.", "The formation energy is relative to hcp Zn, α-Ga and grey Sn.", "Our list of phases has no other structure of this formula, so none was compared.", "r²SCAN puts grey tin, the reference for Sn, about 0.1 eV per atom too far below white tin, the metal (against the real difference in Mehl et al., arXiv:2010.07168). So a metal's formation energy can be about 0.1 eV too high for each Sn atom, as our fit to measured intermetallics also finds, with a wide scatter. That changes its energy above the hull only where elemental Sn is a competing phase."], "values": {"formation_energy_eV_per_atom": 0.145, "energy_above_hull_meV_per_atom": 145, "cohesive_energy_eV_per_atom": 2.44, "band_gap_eV": 0.0, "states_at_fermi_level_per_eV_per_atom": 0.32, "unenhanced_sommerfeld_coefficient_mJ_per_K2_per_mol_of_atoms": 0.75, "density_g_per_cm3": 6.71, "volume_Å3_per_atom": 18.35, "magnetic_order": "none", "formation_energy_with_spin_orbit_eV_per_atom": 0.146, "band_gap_with_spin_orbit_eV": 0.0, "states_at_fermi_level_with_spin_orbit_per_eV_per_atom": 0.32, "dimensions_of_bonding": 3, "is_polar": false, "nearest_neighbours_Å": {"Zn–Zn": 2.48, "Zn–Ga": 2.68, "Ga–Ga": 2.78, "Zn–Sn": 3.04}, "neighbours": {"Zn": "1 Zn at 2.48 Å, 4 Ga at 2.68 Å and 4 Sn at 3.04 Å", "Ga1": "12 Ga (4 at 2.78 and 8 at 3.02 Å) [cuboctahedron]", "Ga2": "12 Ga (4 at 2.78 and 8 at 3.02 Å) [cuboctahedron]", "Ga3": "2 Zn at 2.68 Å and 8 Ga (4 at 2.78 and 4 at 3.02 Å)", "Sn": "8 Zn at 3.04 Å"}, "shortest_distances_of_other_pairs_Å": {"Ga–Sn": 3.64, "Sn–Sn": 3.93}, "lowest_mixture_of_other_formulas": [{"formula": "Ga", "share_of_atoms": 0.667}, {"formula": "Zn", "share_of_atoms": 0.222}, {"formula": "Sn", "share_of_atoms": 0.111}], "energy_above_that_mixture_meV_per_atom": 145}, "structure": {"cell": {"a": 3.928, "c": 10.706}, "sites": [["Zn", "2g", 0, 0, 0.384], ["Ga", "1a", 0, 0, 0], ["Ga", "1c", 0.5, 0.5, 0], ["Ga", "4i", 0, 0.5, 0.2141], ["Sn", "1d", 0.5, 0.5, 0.5]], "relaxed_in": "r²SCAN", "before_relaxation": {"source": "a calculated one from the Alexandria database", "space_group": "P4/mmm", "cell": {"a": 4.182, "c": 9.945}, "sites": [["Zn", "2g", 0, 0, 0.3776], ["Ga", "1a", 0, 0, 0], ["Ga", "1c", 0.5, 0.5, 0], ["Ga", "4i", 0, 0.5, 0.2108], ["Sn", "1d", 0.5, 0.5, 0.5]]}}, "notes_on_the_results": {"notes": ["DFT reaches this structure both by itself and after a learned potential has taken the relaxation's first steps. No distortion of lower symmetry was looked for, except any that an order of spins or orbitals brings, so the crystal may be unstable against one.", "No moments survive from a start with parallel spins."]}, "run_times": {"relaxation_and_ground_state": ["The learned potential PET-MAD, first guess at the structure, which DFT may not use (9 atoms): 11 s on 4 vCPUs (AMD EPYC).", "r²SCAN single point, 4 runs (9 atoms): from 13 s (196 k-points, light settings) to 21 s (196 k-points, spin-polarised, light settings) on 4 vCPUs (Intel Xeon), summing to 63 s.", "r²SCAN relaxation, 3 runs (9 atoms): from 21 s (100 k-points, 10 steps) to 38 s (256 k-points, 8 steps) on 4 vCPUs (Intel Xeon), summing to 85 s.", "r²SCAN relaxation (9 atoms, 588 k-points, 4 steps): 6 s on 16 vCPUs (AMD EPYC).", "r²SCAN single point with band energies (9 atoms, 256 k-points, bands at 146 k-points): 12 s on 16 vCPUs (Intel Xeon).", "r²SCAN single point with density of states (9 atoms, 128 k-points, 1,024-point k-mesh for the density of states): 25 s on 4 vCPUs (Intel Xeon).", "r²SCAN+SOC single point with density of states (9 atoms, 128 k-points, 1,024-point k-mesh for the density of states): 15 s on 16 vCPUs (Intel Xeon).", "Together these used 21 vCPU-minutes."]}}